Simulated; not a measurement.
{"formula": "Ti2Pt2GaSb", "space_group": "I-42d", "property": "surface energy and band edges", "of": {"face": "(0 0 1)", "terminations": ["Ti2GaSb, with 2 Pt at 1.52 Å beneath it as cut", "2 Pt, with Ti2GaSb at 1.52 Å beneath it as cut"]}, "method": {"name": "r²SCAN on a slab, with HSE06 for the band edges that are marked so", "program": "dft", "known_error": "In our tests on ten faces, ionisation energies were on average 0.4 eV off in HSE06 and 0.8 in r²SCAN, and up to 1.1 and 1.7 too low (MgO), and seven faces' affinities 0.3 and 0.4 eV off on average, and up to 0.9 and 1.2; the surface energy is untested."}, "notes": ["The band edges given are the crystal's own.", "The surface stress is rough: in our test on one face of a metal, it went from 0.8 to 1.9 N/m with the mesh and the thickness.", "The slab's two sides differ, so its energy and stress are their means, and any pair of numbers is in the order of the terminations.", "The slab is bare and stoichiometric. A learned potential (PET-OMat) chose its cut and starting positions, from which r²SCAN relaxed it, with its middle held. A reconstruction may have been missed.", "The remaining notes are on the crystal's structure and ground state.", "In an intermetallic compound, boride, carbide or silicide of a transition metal, the gap in r²SCAN can be too wide as well as too narrow.", "With spin–orbit coupling a gap in r²SCAN is usually too narrow, so it needn't be nearer the real one than the gap without."], "caution": "Some of these results are doubtful; see the notes after them.", "values": {"mean_surface_energy_J_per_m2": 2.11, "ionisation_energy_eV": [4.45, 5.03], "electron_affinity_eV": [3.53, 4.1], "ionisation_energy_hse06_eV": [4.65, 5.2], "electron_affinity_hse06_eV": [3.23, 3.78], "work_function_eV": [3.84, 4.41], "mean_tensile_surface_stress_averaged_over_directions_N_per_m": 2.0, "outer_atoms_move_out_from_slab_middle_A": [{"Ti": -0.08, "Ga": 0.0, "Sb": 0.2}, {"Pt": -0.21}]}, "structure": {"cell": {"a": 6.087, "c": 12.15}, "sites": [["Ti", "8c", 0, 0, 0.2438], ["Pt", "8d", 0.2412, 0.25, 0.125], ["Ga", "4a", 0, 0, 0], ["Sb", "4b", 0, 0, 0.5]], "relaxed_in": "r²SCAN", "starting_structure": "a calculated one from the Open Quantum Materials Database", "slab": {"atoms": 36, "thickness_A": 18.2, "surface_cell": {"a": 6.09, "b": 6.09, "gamma": 90.0}}}, "ground_state": {"method": "r²SCAN", "program": "dft", "energy_above_hull_meV_per_atom": 0, "magnetic_order": "none"}, "notes_on_the_results": {"notes": ["The slab has no gap, because its faces have states of their own or charge passes between them. Moments or a larger reconstruction could open a gap and lower the energy.", "HSE06 was run on a mesh that is coarse for a slab with no gap, so its band edges are less sure.", "The cut breaks 10.8 Ti–Pt (2.56 to 2.71 Å), 5.4 Pt–Ga (2.60 Å), 5.4 Pt–Sb (2.67 Å), 5.4 Ti–Ga (2.96 Å) and 5.4 Ti–Sb (3.11 Å) bonds per nm², for the two new faces together.", "The values leave out spin–orbit coupling, which takes the crystal's gap from 0.92 to 0.81 eV, and can move both band edges.", "Another cut of this face gives 2.02 J/m²."]}, "run_times": {"this_property": ["The learned potential PET-OMat, first guess at the structure, which DFT may not use (12 atoms): 7 s on 4 vCPUs (Intel Xeon).", "The learned potential PET-OMat, screening and relaxations of candidate slabs, 3 runs (at most 128 atoms): from 38 s (1 face) to 5.2 min (13 faces) on 16 vCPUs (AMD EPYC), summing to 6.8 min.", "r²SCAN single point, 21 runs: from 26 s (24 atoms, 20 k-points, cell with vacuum) to 6.6 min (60 atoms, 56 k-points, cell with vacuum) on 16 vCPUs, summing to 39 min.", "r²SCAN single point, 7 runs: from 47 s (12 atoms, 150 k-points) to 2.3 min (24 atoms, 105 k-points) on 4 vCPUs (Intel Xeon), summing to 9.2 min.", "r²SCAN relaxation in a fixed cell, 13 runs (cell with vacuum): from 33 s (24 atoms, 12 k-points, 6 steps) to 3.5 min (60 atoms, 25 k-points, 6 steps) on 16 vCPUs, summing to 15 min.", "HSE06 single point with band energies (12 atoms, 75 k-points, bands at 1 k-point): 46 s on 16 vCPUs (Intel Xeon).", "r²SCAN single point with band energies (12 atoms, 75 k-points, bands at 1 k-point): 20 s on 4 vCPUs (Intel Xeon).", "r²SCAN single point with band energies, 3 runs (cell with vacuum): from 77 s (36 atoms, 20 k-points, bands at 20 k-points) to 4.5 min (72 atoms, 15 k-points, bands at 14 k-points) on 16 vCPUs (Intel Xeon), summing to 9.8 min.", "HSE06 single point, 5 runs (cell with vacuum): from 2.5 min (24 atoms, 9 k-points) to 9.8 min (48 atoms, 6 k-points) on 16 vCPUs (Intel Xeon), summing to 25 min.", "Together these used 26 vCPU-hours.", "These runs were for 5 cuts of its faces together."]}}